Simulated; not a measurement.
{"title": "A matched pair for the selective deposition of Mo: MoCl₅, with no inhibitor, on Mo(110) and on SiO₂", "precursor": "MoCl₅ [molybdenum pentachloride]", "co-reactant": "H₂ [hydrogen]", "series": ["Selective deposition: MoCl₅ [molybdenum pentachloride], with no inhibitor, on two surfaces. The first is each member in turn, and the second is amorphous SiO₂ with 4.1 OH per nm²", "Selective deposition: each precursor, with no inhibitor, on two surfaces. The first is bare Mo(110), and the second is amorphous SiO₂ with 4.1 OH per nm²", "Selective deposition: MoCl₅ [molybdenum pentachloride], with no inhibitor, on two surfaces. The first is bare Mo(110), and the second is each member in turn"], "method": "Plane-wave PAW DFT, on periodic slabs. Learned potentials quenched any glass and proposed the poses and paths, and r²SCAN+rVV10 refined the lowest, so it gives the structures, bond lengths and charges. The other functionals' energies are single points on those structures, with hybrids only where the slab has a gap. A lower pose or path may exist, and only a few sorts of first reaction were searched.", "known_errors": "Such calculations failed our test of whether they predict a measured selectivity. A kinetic rule, which we fixed beforehand, turned their energies into a call of growth on one surface, on the other, or with no selectivity. It was right for 22 of 50 published cases (44%), where always saying “no selectivity” is right for 25. Of the 25 selective cases it got 6 and had 3 backwards, and it called 9 of the other 25 selective. Where all the functionals agreed it was right for 19 of 38. On 24 further cases it got 11, as does that same guess. This tests the slabs, the energies and that rule together, and says nothing of any one energy's accuracy. The simpler comparisons of rates that are given here weren't tested themselves, and neither they nor the methods' agreement should be read as a forecast of whether or where a film grows. Each surface is one small, ideal patch, which is taken to stay as it is. A rate is that of the most reactive site that was found, however scarce, so a face with few such sites can seem as reactive as one with many. Steps, grain boundaries, dirt, later reactions, the precursor's decomposition in the gas and the growth of nuclei are left out, so a ratio of first steps' rates isn't a film's selectivity. This method's transition states missed our check against measurements: r²SCAN+rVV10 put 18 of 19, mostly of small molecules on silicon and metals, lower against the gas than experiments do, and was off by 0.38 eV on average (76% of their mean size, or 3.7 decades in a rate at 250 °C), and rev-vdW-DF2 by 0.30 eV (59%). A second check judged r²SCAN+rVV10's mean errors by pass marks that we fixed beforehand. Its measurements are mostly of small molecules, and its desorptions mostly of weakly bound ones, near 200 K. The 55 free-energy barriers to desorption from metals were 22% off, mostly too high, which passes, but is no better than guessing one value for all (rev-vdW-DF2 was 30% off, mostly too low, and misses). Without Au and Ag r²SCAN+rVV10's error is 32%, which would miss. The 31 on bare oxides and graphite were 18% off, which passes (rev-vdW-DF2 was 29% off, and misses). The 20 prefactors of desorption were 1.5 decades off, mostly too high, which only just passes, but is no better than guessing one value for all. The 16 free-energy barriers to a first reaction on metals were 26% off, mostly too low, which misses (rev-vdW-DF2 was 26% off, mostly too low, and misses). The 14 free-energy barriers to a layer's decomposition on metals were 51% off, mostly too high, which misses, and is no better than guessing one value for all (rev-vdW-DF2 was 50% off, and misses). The worst was four times too high, in a perfect layer that left its fragments no free site, and 3 more layers gave no value. The 10 chances that a precursor reacts at a collision were 4.2 decades off, too high in 8, which misses, and is no better than guessing one value for all (rev-vdW-DF2 was 4.0 decades off, too high in 8, and misses). About half of those references are our estimates from the dose that saturates a face, whereas the calculation is for its best site. The 12 chances that H₂ or CH₄ reacts at a collision with a metal were 1.6 decades off, too high in 12, which passes (rev-vdW-DF2 was 1.0 decades off, too high in 10, and passes). The 43 full layers' densities were 27% off, which misses. On metals the outcome was right for 42 of 43 molecules that react on heating, and 18 of 27 that leave whole, which misses. Another 5 of its slowest cases hadn't ended. No rate was checked for a precursor of Mo, Ru or Hf, on a native oxide, or for any precursor on a layer. The SiO₂ slab isn't in its lowest form. The values here count from the slab as it was prepared, unless they say otherwise.", "definitions": "Energies are electronic ones, in eV, with no zero-point term. A binding energy, a top and a reaction energy count from the surface and the molecule apart, and are negative where they lie lower. A reaction's top is its highest saddle, or what stands in for one, and its products may lie higher still. Its barrier is that top above the whole molecule's bound state, as it's given. No barrier was searched between that state and the gas or a path's start, so the desorption barrier is taken as the binding's size. A reaction's values are those of the site where its path was followed, and its product may lie lower at another. A table of the fastest reaction's rates takes each method's own fastest at each temperature. A star marks what is bound to the surface, and ·H a molecule or ligand that has taken up a hydrogen.", "rates": {"about": "Rates are by transition-state theory, from each named method's energies on r²SCAN+rVV10's structures, with a value for each temperature. The spread is the range of the methods' logarithms. rev-vdW-DF2 and optB88-vdW are close kin, so their agreement shows little. Gases are ideal, with their translation, rigid rotation, symmetry number and spin. Calculated vibrations are r²SCAN+rVV10's harmonic ones, of the whole molecule and of the surface's light atoms that it engages. A small imaginary one counts as real, and any under 50 cm⁻¹ is raised to that. Estimated vibrations come from a rule of ours, which turns a gas's rigid motions into soft vibrations and is fitted to calculated ones, so their prefactors are only typical ones. On 919 calculated states, most of them outside that fit, it misses the free energy's thermal part by 12% on average (about 13-fold in a rate at 280 °C), and by far more with bulky ligands, so it's shifted to match a like calculated state where there is one. Where H₂ meets a precursor's fragment, the estimate for a top or an added product is instead the median of the like calculated ones, which misses those by 7% on average. Every site is taken to cover 0.2 nm², to match the calculated one, to ignore its neighbours and to trap each molecule that strikes it while it's empty. Desorption follows from that by detailed balance. “At once” marks a constant over kT/h, about 10¹³ s⁻¹, where this theory fails and no spread is given. A reaction's rate is how fast an unreacted site is converted for good, if that were its only reaction. A product can fall back until its by-product leaves, or until a further step uses it up, which is assumed to take a second. Only the time that a site spends unreacted is counted, so a rate can exceed that step's. A reaction with no barrier, whose product lies below the bound molecule, is taken straight from the gas, with no wait as that molecule, so its rate is an upper limit. An H atom that splits off an arriving molecule on a metal is assumed not to return. The rate includes the wait for a molecule, so it can't exceed the collisions, and methods that all reach that limit may still differ on the barrier. Tunnelling, other conformers and a weakly bound molecule's free gliding are left out, so the spread isn't the whole error. These are single steps on an ideal face, and not rates of growth.", "celsius": [250, 400, 550], "pressures_Pa": {"precursor": 10, "co-reactant": 100}}, "surfaces": {"Mo(110)": {"is": "bare Mo(110)", "work_function_eV": {"r²SCAN+rVV10": 4.74}}, "SiO₂": {"is": "amorphous SiO₂ with 4.1 OH per nm²", "note": "This is one patch of 1.5 nm² of one glass, whose sites differ from each other and from other patches'. It has strained small rings, and hollows about 5 Å deep.", "slab's_band_edges_from_the_vacuum_eV": {"r²SCAN+rVV10": {"highest_filled": -8.15, "lowest_empty": -1.93}, "HSE06-D3(BJ)": {"highest_filled": -9.09, "lowest_empty": -1.75}}}}, "precursor_on_the_clean_surfaces": {"Mo(110)": {"cell": "1.12 nm², 64 atoms before the gas, 3×3 k-points and 510 eV", "doubts": ["Some of these results are doubtful; see the notes after them."], "whole_molecule": {"held_by": "4 bonds between its Mo and the face's Mo and 8 bonds between its Cl and the face's Mo", "shortest_distances_Å": {"its Mo to the face's Mo": 2.58, "its Cl to the face's Mo": 2.41}, "its_most_stretched_bond": "Mo–Cl, by 16%", "bader_charge_of_the_bound_molecule_e": -1.8, "binding_energy_eV": {"r²SCAN+rVV10": -6.78, "rev-vdW-DF2": -6.31, "optB88-vdW": -6.23, "spread": "0.55 eV (8%)"}, "vibrations": "calculated", "desorption": {"log10_prefactor_per_second_at_400_C": 17.4, "log10_rate_constant_per_second": {"r²SCAN+rVV10": [-46.6, -32.3, -23.3], "rev-vdW-DF2": [-42.0, -28.8, -20.4], "optB88-vdW": [-41.3, -28.2, -19.9], "spread": [5.3, 4.1, 3.4]}}}, "fastest_reaction_by_r²SCAN+rVV10_at_400_C": {"equation": "MoCl₅ → MoCl₄* + Cl*", "doubts": ["Some of these results are doubtful; see the notes after them."], "sort": "scission of its Mo–Cl bond", "bader_charge_of_the_gas's_atoms_at_its_end_e": -2.19, "reaction_energy_eV": {"r²SCAN+rVV10": -7.56, "rev-vdW-DF2": -6.98, "optB88-vdW": -6.85, "spread": "0.71 eV (9%)"}, "vibrations": "calculated", "notes_on_the_results": {"doubts": ["No barrier was found on the path to its product, so its rate is an upper limit."]}}, "log10_rate_of_the_fastest_reaction_per_site_per_second": {"r²SCAN+rVV10": [4.1, 4.1, 4.0], "rev-vdW-DF2": [4.1, 4.1, 4.0], "optB88-vdW": [4.1, 4.1, 4.0], "spread": [0.0, 0.0, 0.0]}, "notes_on_the_results": {"doubts": ["The search for poses also met a reacted state (MoCl₅ → MoCl₃* + Cl* + Cl*) at about -7.7 eV in r²SCAN+rVV10, below the bound molecule and every product on the surface that is given. No path to it is given, so the molecule may be held more firmly than these values and rates suggest."]}}, "SiO₂": {"cell": "1.45 nm², 101 atoms before the gas, 1×1 k-points and 540 eV", "whole_molecule": {"held_by": "1 bond between its Mo and the face's O and 1 hydrogen bond between its Cl and the face's H", "shortest_distances_Å": {"its Mo to the face's O": 2.28, "its Cl to the face's H": 2.11}, "bader_charge_of_the_bound_molecule_e": -0.04, "binding_energy_eV": {"r²SCAN+rVV10": -1.08, "rev-vdW-DF2": -0.9, "optB88-vdW": -1.18, "HSE06-D3(BJ)": -1.15, "spread": "0.28 eV (26%)"}, "vibrations": "calculated", "desorption": {"log10_prefactor_per_second_at_400_C": 17.6, "log10_rate_constant_per_second": {"r²SCAN+rVV10": [8.3, 10.4, 11.7], "rev-vdW-DF2": [10.0, 11.7, 12.8], "optB88-vdW": [7.4, 9.7, 11.1], "HSE06-D3(BJ)": [7.6, 9.9, 11.3], "spread": [2.6, 2.0, 1.7]}}}, "fastest_reaction_by_r²SCAN+rVV10_at_400_C": {"equation": "O–H* + MoCl₅ → O–MoCl₄* + HCl", "doubts": ["Some of these results are doubtful; see the notes after them."], "sort": "exchange of its Cl with the face's O–H", "lengths_at_its_top_Å": {"O–H, parting": 1.83, "H–Cl, forming": 1.31, "Mo–O, forming": 1.96}, "barrier_eV": {"r²SCAN+rVV10": 0.66, "rev-vdW-DF2": 0.6, "optB88-vdW": 0.56, "HSE06-D3(BJ)": 0.64, "spread": "0.10 eV (15%)"}, "reaction_energy_with_the_by_product_in_the_gas_eV": {"r²SCAN+rVV10": -0.2, "rev-vdW-DF2": -0.15, "optB88-vdW": -0.4, "HSE06-D3(BJ)": -0.35, "spread": "0.25 eV (125%)"}, "the_same_with_the_product_settled_to_a_lower_form_which_the_rates_do_not_use_eV": {"r²SCAN+rVV10": -0.67, "rev-vdW-DF2": -0.5, "optB88-vdW": -0.65, "HSE06-D3(BJ)": -0.72, "spread": "0.22 eV (33%)"}, "desorption_barrier_of_the_by_product_eV": {"r²SCAN+rVV10": 0.34, "rev-vdW-DF2": 0.31, "optB88-vdW": 0.4, "HSE06-D3(BJ)": 0.37, "spread": "0.09 eV (26%)"}, "vibrations": "calculated", "log10_prefactor_per_second_at_400_C": 13.3, "notes_on_the_results": {"doubts": ["Another proposed path, which might be lower, came to nothing in DFT."]}}, "log10_rate_of_the_fastest_reaction_per_site_per_second": {"r²SCAN+rVV10": [3.1, 2.3, 1.8], "rev-vdW-DF2": [2.2, 1.6, 1.2], "optB88-vdW": [4.1, 3.7, 3.1], "HSE06-D3(BJ)": [3.8, 3.0, 2.4], "spread": [1.9, 2.1, 1.9]}, "other_reactions": [{"equation": "MoCl₅ → MoCl₄* + Cl*", "no_result": "DFT followed it, but its top, its product or its rate was unsound, so its values are left out. As calculated it wasn't clearly faster than those that are given, though it might be."}]}}, "co_reactant_on_the_clean_surface": {"Mo(110)": {"cell": "1.12 nm², 64 atoms before the gas, 3×3 k-points and 510 eV", "whole_molecule": {"held_by": "2 bonds between its H and the face's Mo", "shortest_distances_Å": {"its H to the face's Mo": 1.88}, "its_most_stretched_bond": "H–H, by 17%", "bader_charge_of_the_bound_molecule_e": -0.17, "binding_energy_eV": {"r²SCAN+rVV10": -0.5, "rev-vdW-DF2": -0.4, "optB88-vdW": -0.35, "spread": "0.15 eV (30%)"}, "vibrations": "calculated", "desorption": {"log10_prefactor_per_second_at_400_C": 14.4, "log10_rate_constant_per_second": {"r²SCAN+rVV10": [10.2, 11.2, 11.7], "rev-vdW-DF2": [11.1, 11.9, 12.3], "optB88-vdW": [11.6, 12.3, 12.6], "spread": [1.4, 1.1, 0.9]}}}, "fastest_reaction_by_r²SCAN+rVV10_at_400_C": {"equation": "H₂ → H* + H*", "doubts": ["Some of these results are doubtful; see the notes after them."], "sort": "scission of its H–H bond", "lengths_at_its_top_Å": {"H–H, parting": 1.06}, "bader_charge_of_the_gas's_atoms_at_its_end_e": -0.98, "barrier_eV": {"r²SCAN+rVV10": 0.05, "rev-vdW-DF2": 0.07, "optB88-vdW": 0.08, "spread": "0.03 eV"}, "top_eV": {"r²SCAN+rVV10": -0.45, "rev-vdW-DF2": -0.34, "optB88-vdW": -0.27, "spread": "0.18 eV (40%)"}, "reaction_energy_eV": {"r²SCAN+rVV10": -1.62, "rev-vdW-DF2": -1.41, "optB88-vdW": -1.33, "spread": "0.29 eV (18%)"}, "vibrations": "calculated", "log10_prefactor_per_second_at_400_C": 13.0, "notes_on_the_results": {"doubts": ["By r²SCAN+rVV10 at 400 °C its H could return within a second, so its rate holds only if that H is carried off."]}}, "log10_rate_of_the_fastest_reaction_per_site_per_second": {"r²SCAN+rVV10": [6.2, 6.2, 6.1], "rev-vdW-DF2": [6.2, 6.1, 6.0], "optB88-vdW": [6.2, 6.0, 5.9], "spread": [0.0, 0.2, 0.2]}}}, "comparison": {"about": "These are calculated steps on ideal slabs, and no forecast of whether or where a film grows, even where the methods agree. A rule that we built on such steps called 22 of 50 published cases of selective deposition rightly (44%), where always saying “no selectivity” gets 25. What follows comes from the same states as the rates above. The precursor's uptake is how often an empty site gains it for at least a second. Where the bound molecule stays that long, every collision is assumed to count, less any that a calculated saddle before that state turns back. Otherwise it's the collisions times the chance of its likeliest reaction that leaves its central atom there. It has a range where a product can fall back or carry that atom off, or where the whole molecule, if it ignored its neighbours, would fill most sites but leaves within a second, as the further step that uses that state up takes a second or no time. Where r²SCAN+rVV10 has a by-product leave within that second, its calculated exit is the further step, and gives no range.", "log10_of_the_precursor's_uptake_on_Mo(110)_over_that_on_SiO₂": {"r²SCAN+rVV10": [1.0, 1.8, 2.2], "rev-vdW-DF2": [2.0, 2.5, 2.8], "optB88-vdW": [0.0, 0.4, 1.0], "spread": [2.0, 2.1, 1.8]}, "at_400_C": "By r²SCAN+rVV10, on Mo(110) the precursor binds by 6.8 eV and stays, and is assumed to be taken up at every collision, which is an upper limit, as any barrier on its way in is left out. On SiO₂ the precursor is taken up by reacting (O–H* + MoCl₅ → O–MoCl₄* + HCl), at about 10^2 s⁻¹. On SiO₂ that reaction may have an easier way than the one that is given, so the rate may be too low. Its calculated uptake is at least tenfold faster on Mo(110) by r²SCAN+rVV10 and rev-vdW-DF2, but within tenfold on the two by optB88-vdW. It's over 1 s⁻¹ on both by all 3 methods."}, "run_times": {"about": "Measured hours of all the calculations that this pair draws on, most of which other records share. A card is a GPU.", "programs": ["dft", "dft", "PET-MAD-S 1.6.0", "simple-dftd3 1.7"], "r²SCAN+rVV10": {"core_hours": 521.97}, "rev-vdW-DF2": {"core_hours": 15.03}, "optB88-vdW": {"core_hours": 14.51}, "HSE06-D3(BJ)": {"core_hours": 6.76, "card_hours": 0.06}, "ωB97M-V": {"core_hours": 2.57}, "searches, and other runs": {"core_hours": 59.91, "card_hours": 0.06}}}